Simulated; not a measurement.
{"series": "A radical breaks one of a surface atom's bonds (the surface: Si₀.₅Ge₀.₅(100)-(2×1), with one F on each dimer atom; the site: 1; the bond: to *SiF (a dimer bond); the atom's end groups: F; the atom's bonds to the solid: 3; the atom that the radical attacks: the reacting one)", "what_changes": "the etchant", "about": "These values are gathered from the members' own records, and the series may have further members that aren't given here. A pair of members is compared in the methods that have both. The methods disagree on it if two put it in opposite orders, each by more than any stated margin, and it's otherwise too close to tell if one is within that margin. Signs are counted likewise. A percentage is null where the mean size is within the margin. Agreement between methods doesn't show that they're right.", "quantities": [{"quantity": "the largest rise on the whole way from the reactants to the products, any desorption included, in eV", "methods_and_checks": ["Plane-wave PAW DFT on slabs in the DFT code, with no zero-point terms. A learned potential proposed the structures, r²SCAN+rVV10 converged them, and any other method is a single point on those. For five abstractions of H from silanes and germane by H or Br atoms in the gas, whose measured activation energies are 0.03 to 0.22 eV, r²SCAN+rVV10 and HSE06-D3(BJ) gave no barrier, and CCSD(T) on r²SCAN+rVV10's paths was 67% too low, so all missed our mark. The highest step of one atom's removal didn't predict the measured activation energies of eight whole etches of Si and SiO₂, and missed our mark. Three of those, all by halogens or their atoms, had a stage for which no path to a stable product was found, and the other five were off by 0.8 eV on average (about 80%). RPBE has no dispersion term, so can put a state that dispersion binds, as it does a large adsorbed molecule, far too high. The methods' agreement is therefore also counted without it. A value “on a cluster” is a hybrid's on the slab, corrected to the named method on a cluster that is cut from it, and so isn't independent of that hybrid's."], "members": [{"member": "F", "note": "Its own record lists a doubt. A search for the etchant's first reaction there has a record of its own. One of its states has partly filled levels, and so no true spin state. Its saddle comes after the etchant has bound, which it did with no barrier. Its path was found by leading the etchant in along one line, and a free one may react elsewhere first.", "r²SCAN+rVV10": 0.29, "HSE06-D3(BJ)": 0.22, "rev-vdW-DF2": 0.36, "RPBE": 0.37}, {"member": "H", "note": "No saddle was found. Its own record lists a doubt. Its path was found by leading the etchant in along one line, and a free one may react elsewhere first.", "r²SCAN+rVV10": 0.0}]}, {"quantity": "the reaction energy, in eV", "methods_and_checks": ["Plane-wave PAW DFT on slabs in the DFT code, with no zero-point terms. A learned potential proposed the structures, r²SCAN+rVV10 converged them, and any other method is a single point on those. For five abstractions of H from silanes and germane by H or Br atoms in the gas, whose measured activation energies are 0.03 to 0.22 eV, r²SCAN+rVV10 and HSE06-D3(BJ) gave no barrier, and CCSD(T) on r²SCAN+rVV10's paths was 67% too low, so all missed our mark. The highest step of one atom's removal didn't predict the measured activation energies of eight whole etches of Si and SiO₂, and missed our mark. Three of those, all by halogens or their atoms, had a stage for which no path to a stable product was found, and the other five were off by 0.8 eV on average (about 80%). RPBE has no dispersion term, so can put a state that dispersion binds, as it does a large adsorbed molecule, far too high. The methods' agreement is therefore also counted without it. A value “on a cluster” is a hybrid's on the slab, corrected to the named method on a cluster that is cut from it, and so isn't independent of that hybrid's."], "members": [{"member": "F", "note": "Its own record lists a doubt. A search for the etchant's first reaction there has a record of its own. One of its states has partly filled levels, and so no true spin state.", "r²SCAN+rVV10": -3.27, "HSE06-D3(BJ)": -3.03, "rev-vdW-DF2": -3.38, "RPBE": -2.84, "ωB97M-V on a cluster": -3.1}, {"member": "H", "note": "Its own record lists a doubt. It's to the lowest product found. The path's own is -1.32 eV in r²SCAN+rVV10.", "r²SCAN+rVV10": -1.46, "HSE06-D3(BJ)": -1.36, "rev-vdW-DF2": -1.48, "RPBE": -1.11, "ωB97M-V on a cluster": -1.39}], "agreement": {"margin": 0.03, "all methods but RPBE and ωB97M-V on a cluster": {"on_each_member's_sign": {"agree": 2, "disagree": 0}, "on_each_pair's_order": {"agree": 1, "disagree": 0}}, "all methods": {"on_each_member's_sign": {"agree": 2, "disagree": 0}, "on_each_pair's_order": {"agree": 1, "disagree": 0}}, "HSE06-D3(BJ) against r²SCAN+rVV10": {"on_each_member's_sign": {"agree": 2, "disagree": 0}, "on_each_pair's_order": {"agree": 1, "disagree": 0}, "mean_difference": 0.17, "mean_absolute_difference_as_percent_of_the_mean_size": 7.2, "mean_absolute_difference_in_changes_between_members_as_percent_of_their_mean_size": 7.7}, "rev-vdW-DF2 against r²SCAN+rVV10": {"on_each_member's_sign": {"agree": 2, "disagree": 0}, "on_each_pair's_order": {"agree": 1, "disagree": 0}, "mean_difference": -0.065, "mean_absolute_difference_as_percent_of_the_mean_size": 2.7, "mean_absolute_difference_in_changes_between_members_as_percent_of_their_mean_size": 5.0}, "RPBE against r²SCAN+rVV10": {"on_each_member's_sign": {"agree": 2, "disagree": 0}, "on_each_pair's_order": {"agree": 1, "disagree": 0}, "mean_difference": 0.39, "mean_absolute_difference_as_percent_of_the_mean_size": 16.5, "mean_absolute_difference_in_changes_between_members_as_percent_of_their_mean_size": 4.4}, "ωB97M-V on a cluster against r²SCAN+rVV10": {"on_each_member's_sign": {"agree": 2, "disagree": 0}, "on_each_pair's_order": {"agree": 1, "disagree": 0}, "mean_difference": 0.12, "mean_absolute_difference_as_percent_of_the_mean_size": 5.1, "mean_absolute_difference_in_changes_between_members_as_percent_of_their_mean_size": 5.5}}}]}